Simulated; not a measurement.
{"formula": "OsS2", "space_group": "Pa-3", "property": "a calculation that gave no result", "of": "the paramagnet's gap, local moments and mass enhancement, from its d electrons' repulsion", "method": {"name": "DFT+DMFT, starting from the crystal as relaxed in r²SCAN", "program": "Quantum ESPRESSO 7.5", "settings": {"double_counting": "fixed", "bands": "pbesol", "kelvin": 600, "anion_u": true}, "in_general": "Dynamical mean-field theory solves open d shells' density–density repulsion by quantum Monte Carlo, without magnetic order, spin–orbit coupling or correlations between atoms. It starts from DFT, with a fixed U lowering anions' p levels. U is from linear response (±0.5 eV), and J 70% of the atom's. Gaps are mostly within 1 eV of measurement (Fe₂O₃'s is nearly doubled), γ within about threefold. Some Mott insulators stay metallic. This calculation starts from PBEsol's bands. In our tests its gaps on r²SCAN's and PBEsol's bands differed by up to about 0.8 eV, either way. On r²SCAN's its γ was lower in 9 of 10 metals, typically by 15%, and so further below measurement in 8. On r²SCAN's bands over a third of the high-spin oxides of Mn, Fe and Co didn't settle, and so got no values. On PBEsol's, the fluoride MnF₂'s gap is 2 to 4 eV too narrow. Quantum ESPRESSO gives the bands and U. TRIQS gives the orbitals and lattice sums, and w2dynamics the Monte Carlo, which TRIQS repeats. Our own scripts run the loop, fit the self-energy, and derive gaps, masses and γ."}, "notes": ["Its times may leave out other runs that it had begun."], "structure": {"cell": {"a": 5.638}, "sites": [["Os", "4a", 0, 0, 0], ["S", "8c", 0.385, 0.385, 0.385]], "relaxed_in": "r²SCAN", "starting_structure": "a measured one from the Crystallography Open Database"}, "notes_on_the_results": {"notes": ["In PBEsol without spin, the d shell of Os has under 0.25 states in the nearest 1.5 eV of the filled bands or of the empty ones. That is this method's cut-off, so it finds no open shell to correlate."]}, "run_times": {"this_calculation": ["Quantum ESPRESSO, PBEsol ground state with its orbital projections (12 atoms): 8 s on 16 vCPUs (Intel Xeon)."]}}